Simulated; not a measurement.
{"formula": "Pd2Cu2Sb", "space_group": "R-3m", "property": "electric field gradients and quadrupole couplings", "method": {"name": "r²SCAN", "program": "our DFT code", "known_error": "In our tests on 74 crystals, 83 quadrupole couplings of various elements lay typically 10% from the measured ones, and within 25% four times in five, though small ones can be far off."}, "notes": ["The gradients are for atoms at rest. Vzz is the tensor's principal value of largest size. A coupling is the size of eQVzz/h, for the isotope's tabulated quadrupole moment Q (Stone, IAEA, INDC(NDS)-0833, 2021).", "Spin–orbit coupling is left out, which can move the gradients at and beside Sb. In our tests it moved some heavy elements' by next to nothing, and Bi's in Bi₂Se₃ by over half.", "The gradient at Pd is what is left of large parts that cancel. In our repeats of gradients over 0.3 × 10²¹ V/m² that passed our other checks, our DFT code's and VASP's sizes differed by over a quarter at 3 of 36 sites of Pd and 12 of 55 of Pt."], "caution": "Some of these results are doubtful; see the notes after them.", "structure": {"cell": {"a": 4.327, "c": 13.865}, "sites": [["Pd", "6c", 0, 0, 0.3999], ["Cu", "6c", 0, 0, 0.19], ["Sb", "3a", 0, 0, 0]], "relaxed_in": "r²SCAN", "starting_structure": "a calculated one from the Alexandria database"}, "values": {"sites": {"Pd": {"Vzz_1e21_V_per_m2": -4.7, "asymmetry": 0.0, "isotope": "105Pd", "quadrupole_coupling_size_MHz": 74.9, "highest_NQR_line_MHz": 22.5}, "Cu": {"Vzz_1e21_V_per_m2": 3.11, "asymmetry": 0.0, "Vzz_axis": "along c (towards a neighbouring Sb)", "isotope": "63Cu", "quadrupole_coupling_size_MHz": 16.6, "highest_NQR_line_MHz": 8.28}, "Sb": {"Vzz_1e21_V_per_m2": 7.31, "asymmetry": 0.0, "isotope": "121Sb", "quadrupole_coupling_size_MHz": 96.0, "highest_NQR_line_MHz": 28.8}}}, "ground_state": {"method": "r²SCAN", "program": "our DFT code", "energy_above_hull_meV_per_atom": 88, "magnetic_order": "none"}, "notes_on_the_results": {"notes": ["By Löwdin's projections, Cu's d orbitals hold 9.79 electrons, and dxy + dx²−y² − (dxz + dyz)/2 − dz² is +0.03, with z along the axis of Vzz. These counts move charge from anions to cations, so they compare only between sites with like neighbours, and to about 0.03 electron. A positive imbalance makes Vzz more positive, but uneven p orbitals, which aren't counted, often outweigh it.", "At Pd and Sb, a coarser mesh of k-points may change the gradient by up to a quarter, or by 0.04 × 10²¹ V/m² where it is small."]}, "run_times": {"this_property": ["Our DFT code, r²SCAN single point with electric field gradients (5 atoms, 5,600 k-points): 13 s on 16 vCPUs (AMD EPYC).", "Our DFT code, r²SCAN single point with electric field gradients (5 atoms, 2,700 k-points): 22 s on 4 vCPUs (AMD EPYC).", "Our DFT code, r²SCAN single point (5 atoms, 1,600 k-points): 17 s on 4 vCPUs (AMD EPYC).", "Together these used 6.1 vCPU-minutes."]}}